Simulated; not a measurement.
{"fragment": "cyclo[CH2CH2CH2CH2CH2CH2]", "formula": "C6H12", "face": "Ru(0001)", "about": "Part of a network of reactions for the thermal atomic layer deposition of Ru on itself. The slab was cut from the crystal at rev-vdW-DF2's lattice (a = 2.711, c = 4.276 Å), and is 6.4 Å thick, with its lowest 50% of atoms held. In rev-vdW-DF2's tests of this slab with Cl, CO and an adatom, a finer k-mesh than the energies' moved an energy of adsorption by up to 0.01 eV (0.5%), a wider cell (where the site was the same) by 0.01 eV (0.6%), and more held layers by 0.07 eV (3.3%), where the percentages are of those energies' mean size.", "method": "Plane-wave PAW DFT. rev-vdW-DF2 made the structures and vibrations, from starts that learned potentials proposed, and r²SCAN+rVV10, optB88-vdW and RPBE are single points on those structures. optB88-vdW is close kin to rev-vdW-DF2, so their agreement shows little, and RPBE has no dispersion, so it binds large fragments too weakly. A star marks what is adsorbed. Each fragment is alone in its cell on a clean face, where a film that grows is crowded and rough. Energies are electronic, with no zero-point energy unless they say so. The slab is Ru64, with its lowest 32 atoms held, in a cell of 1.02 nm² by 25 Å, with a dipole correction. Its k-mesh is 2×2 shifted for structures and 3×3 shifted for energies, which are extrapolated from a Gaussian smearing of 0.2 eV. Each energy had a search for lower electronic states. rev-vdW-DF2's also tested for a magnet, and the other methods have spin only where it found one. Free molecules and solids were relaxed in rev-vdW-DF2 too, in cells and meshes of their own, and each method has one cutoff for them and the slab. Atoms count as bonded within 1.22 times the sum of their covalent radii plus 0.1 Å, and hollows of different stacking aren't told apart. Wavenumbers are with the slab held still, so by the reduced mass the stretch of a bond to one of its atoms is too low, by up to about half where that atom is much the lighter.", "search": "The learned potential PET-MAD relaxed 64 starts, which were made by docking it at random sites. It then tried 32 changes to the lowest. Another learned potential relaxed 96 more starts. DFT relaxed 3 of the proposed structures.", "known_errors": ["Against 9 binding energies of H, O and small molecules on Ru, Rh and Ir, derived from measurements, the mean absolute error was 0.33 eV (29% of the mean size) in rev-vdW-DF2, 0.49 (43%) in r²SCAN+rVV10, 0.33 (29%) in optB88-vdW and 0.29 (25%) in RPBE. In rev-vdW-DF2, all of them were too strong. RPBE's error is mostly that of NH₃ and two alkanes, which it binds too weakly or not at all. In rev-vdW-DF2, 7 differences between them of over 0.2 eV (0.61 on average) were 25% off, and 100% had the right sign. So rev-vdW-DF2 missed our pass mark (0.2 eV and 25%, with differences under 50% off and 85% right in sign). Trends between faces are barely tested. No measured case had a halogen, a precursor or a large ligand, or was on Mo or a compound.", "A random 75 early fragments were searched again, about three times as hard and from another seed. In rev-vdW-DF2 that found a state over 0.1 eV lower (3% of a mean formation energy) in 6 of them, by at most 0.8 eV. The larger ones among them had had about 50 to 65 starts on PET-MAD, where later ones have 112."], "adsorption_energy_eV": {"reaction": "cyclo[CH2CH2CH2CH2CH2CH2](g) → cyclo[CH2CH2CH2CH2CH2CH2]*", "rev-vdW-DF2": -0.71, "r²SCAN+rVV10": -0.9, "optB88-vdW": -0.79, "RPBE": 0.42, "range": "1.32 eV, 187% of their mean size (0.19 eV without RPBE)", "signs": "differ, but only by RPBE's"}, "formation_energy_eV": {"reaction": "6 CH4(g) → cyclo[CH2CH2CH2CH2CH2CH2]* + 6 H2(g)", "rev-vdW-DF2": 3.1, "r²SCAN+rVV10": 3.45, "optB88-vdW": 3.03, "RPBE": 5.13, "range": "2.10 eV, 57% of their mean size (0.42 eV without RPBE)", "signs": "agree"}, "desorption": {"about": "Whole, by detailed balance with an ideal gas, assuming that every collision sticks with no barrier, on 15 sites a nm². It may react sooner. The adsorbate's atoms vibrate harmonically on a rigid slab, with imaginary modes and those under 50 cm⁻¹ raised to that, which understates the entropy of what is loosely bound.", "°C": [200, 300, 400], "rev-vdW-DF2_zero_point_change_on_adsorbing_eV": -0.09, "free_energy_of_adsorption_at_10_Pa_eV": {"rev-vdW-DF2": [0.35, 0.58, 0.81], "r²SCAN+rVV10": [0.17, 0.39, 0.62], "optB88-vdW": [0.27, 0.5, 0.72]}, "log10_rate_constant_per_s": {"rev-vdW-DF2": [7.7, 9.0, 9.9], "r²SCAN+rVV10": [5.7, 7.4, 8.5], "optB88-vdW": [6.8, 8.3, 9.3], "range": [2.0, 1.6, 1.4]}, "unbound_at_this_structure_or_too_weakly_bound_for_a_rate_in": ["RPBE"]}, "in_rev-vdW-DF2": {"bonded": "no bond to the slab", "bonds_to_the_slab_Å": "none, and the nearest contact is 2.13 Å", "own_bonds_Å": {"C1–C4": 1.52, "C4–C7": 1.52, "C7–C10": 1.52, "C10–C13": 1.52, "C1–C16": 1.52, "C13–C16": 1.52}, "bader_charge_e": 0.04, "bader_charges_e": {"C1": 0.04, "C4": 0.04, "C7": 0.04, "C10": 0.04, "C13": 0.04, "C16": 0.04}, "work_function_eV": {"clean": 5.3, "with_it": 4.36}, "largest_move_of_a_slab_atom_Å": 0.02, "wavenumbers_cm-1": "42 49 61 93 94 99 232 232 361 424 425 492 740 741 793 843 844 861 862 980 999 1018 1019 1080 1098 1112 1158 1159 1234 1235 1258 1295 1296 1305 1335 1336 1345 1346 1348 1414 1415 1430 2584 2585 2619 2903 2904 2908 2945 2945 2945 2971 2972 2973", "structure_Å": "C1 0.00 0.00 3.27; H2 -0.91 0.53 3.60; H3 -0.05 0.03 2.15; C4 1.26 0.74 3.70; H5 1.26 1.76 3.29; H6 1.26 0.84 4.80; C7 2.52 0.00 3.27; H8 3.43 0.52 3.59; H9 2.57 0.03 2.14; C10 2.53 -1.46 3.70; H11 2.63 -1.52 4.80; H12 3.42 -1.98 3.28; C13 1.26 -2.18 3.27; H14 1.26 -2.24 2.14; H15 1.26 -3.24 3.60; C16 -0.01 -1.46 3.71; H17 -0.10 -1.51 4.81; H18 -0.90 -1.97 3.30"}, "run_times": ["a search for a fragment's poses with the learned potential PET-MAD (82 atoms): 258 s on 16 vCPUs (AMD EPYC).", "relaxations with a learned potential, and not DFT (82 atoms): 29 s on one shared H100.", "rev-vdW-DF2 relaxation of a slab, 4 runs (64 to 82 atoms): 29 to 152 s each on 16 vCPUs (AMD EPYC).", "rev-vdW-DF2 single point on a slab, with a search for lower electronic states, 3 runs (64 to 82 atoms): 18 to 319 s each on 16 vCPUs (AMD EPYC).", "r²SCAN+rVV10 single point on a slab, with a search for lower electronic states, 2 runs (64 to 82 atoms): 115 to 120 s each on 16 vCPUs (AMD EPYC).", "optB88-vdW single point on a slab, with a search for lower electronic states, 2 runs (64 to 82 atoms): 35 to 47 s each on 16 vCPUs (AMD EPYC).", "RPBE single point on a slab, with a search for lower electronic states, 2 runs (64 to 82 atoms): 31 to 39 s each on 16 vCPUs (AMD EPYC).", "rev-vdW-DF2 force constants of an adsorbate by finite differences in the DFT code, 3 runs (82 atoms): 426 to 489 s each on 16 vCPUs (AMD EPYC)."]}